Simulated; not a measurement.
{"formula": "K4Tc2OCl10", "space_group": "I4/mmm", "property": "refractive index and optical absorption", "method": {"name": "r²SCAN+rVV10 by independent particles, moved to HSE06's gap, without excitons, local fields, phonons or spin–orbit coupling", "program": "dft", "known_error": "We have no test on magnets, and in our tests on 54 other crystals with direct gaps over 1.2 eV, it missed the refractive index measured below the gap by 3% on average."}, "notes": ["In a magnet one shift for all transitions is crude, and those within an ion's own shell, which colour many such crystals, are missing.", "The onsets share the error of HSE06's gap. In our one test on a magnet of a 4d or 5d metal HSE06's gap was about 2 eV wider than the measured one, and in 44 magnetic insulators of 3d metals it missed by 0.7 eV on average.", "The remaining notes are on the crystal's structure and ground state.", "Without a U, the gap in r²SCAN+rVV10 of a compound with moments on an open d shell can be several times too narrow.", "r²SCAN+rVV10 can choose the wrong magnetic order, or give one to a crystal that really has none."], "caution": "Some of these results are doubtful; see the notes after them.", "values": {"refractive_index_at_long_wavelengths": 1.91, "electronic_permittivity": 3.63, "refractive_index_at_589_nm": 1.99, "refractive_index_at_589_nm_by_polarisation": {"across c": 1.91, "along c": 2.15}, "birefringence_at_long_wavelengths": 0.159, "birefringence_at_589_nm": 0.242, "abbe_number": 12, "onset_of_direct_absorption_at_1_per_μm_eV": 3.45, "onset_above_band_gap_eV": 0.48, "onset_of_direct_absorption_at_10_per_μm_eV": 3.5, "direct_absorption_at_589_nm_per_μm": 0, "efficiency_of_an_ideal_solar_cell_0.5_μm_thick_by_direct_absorption_percent": 1.5}, "structure": {"cell": {"a": 6.944, "c": 17.598}, "sites": [["K", "4c", 0, 0.5, 0], ["K", "4d", 0, 0.5, 0.25], ["Tc", "4e", 0, 0, 0.1063], ["O", "2a", 0, 0, 0], ["Cl", "4e", 0, 0, 0.2423], ["Cl", "16m", 0.2424, 0.2424, 0.1121]], "relaxed_in": "r²SCAN+rVV10", "starting_structure": "a guess, made by putting other elements into another crystal's structure, and relaxing or resizing it with learned potentials"}, "ground_state": {"method": "r²SCAN+rVV10", "program": "dft", "energy_above_hull_meV_per_atom": 4, "magnetic_order": "antiferromagnetic", "kind_of_order_is_decided_in_this_method": false}, "notes_on_the_results": {"notes": ["Every transition is moved up by 1.22 eV, which makes the least direct gap 3.00 eV, as in HSE06. The band gap in HSE06 is 2.98 eV, and without phonons nothing is absorbed between the two.", "The transition across r²SCAN+rVV10's least direct gap is forbidden or nearly so: its Kane energy 2|p|²/m is under 0.01 eV. The first transition at that point whose mean Kane energy is 1 eV or more lies 0.55 eV higher.", "Direct absorption that is under 1 per μm, but can still matter in a thick piece, begins at the least direct gap of 3.00 eV.", "Some polarisation reaches 1 per μm at 3.44 eV, and at 3.55 eV all of them do, a spread of 0.10 eV. By axis, it is first reached at 3.55 eV across c and 3.44 eV along c.", "Up to 10 eV, the mean ε₂, smoothed by 0.1 eV, has 6 peaks, of which the lowest in energy and the most prominent are 5.6 at 3.7 eV, 3.4 at 4.7 eV, 4.3 at 6.0 eV and 3.0 at 7.5 eV.", "Sunlight (AM1.5G) offers 2.0 mA/cm² above the band gap of 2.98 eV, of which a film 500 nm thick on a mirror, with no reflection at its front, absorbs 0.6. With only the radiative loss of a perfect absorber with that gap, a film's efficiency would be 1.5%.", "The order of its spins splits polarisations that the given structure makes alike, so the spread of the onsets is unsure, and the birefringence may owe something to that order.", "The remaining notes are on the crystal's structure and ground state.", "The magnetic order is in doubt, since the runs that ranked the orders may have filled the orbitals differently."]}, "run_times": {"this_property": ["HSE06 single point with band energies (34 atoms, 8 k-points, bands at 3 k-points, spin-polarised): 66 s on 32 vCPUs (Intel Xeon).", "r²SCAN+rVV10 single point with independent-particle optics (34 atoms, 60 k-points, 316 bands, k·p interpolation between the k-points, spin-polarised): 3.5 min on 16 vCPUs (Intel Xeon).", "r²SCAN+rVV10 single point with independent-particle optics (34 atoms, 60 k-points, 1 k-point for the optics, 79 empty bands, spin-polarised): 3.1 min on 16 vCPUs (Intel Xeon).", "Together these used 2.4 vCPU-hours."]}}